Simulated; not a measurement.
{"formula": "GaAsO4", "space_group": "P3_121", "property": "the elastic constants, and the bulk, shear and Young's moduli, in a hybrid", "method": {"name": "small strains in a hybrid, starting from the crystal as relaxed in PBE0", "program": "dft", "run_in": "PBE0", "as_run": ["The DFT code strained the relaxed crystal in PBE0. Its stresses are corrected for a coarse k-mesh by runs of r²SCAN."], "in_general": "The crystal is strained slightly along each independent direction, in the hybrid that relaxed it and its own magnetic order. Each cell's atoms are relaxed on a coarse k-mesh, and r²SCAN's change of stress on a fine one corrects for that, except in a magnetic or correlated insulator, or where a strain nearly closes r²SCAN's gap. The moduli are Hill's means at 0 K. The DFT code relaxes the crystal and each strained cell's atoms, and gives the stresses. Our own scripts combine them and fit the constants."}, "notes": ["The DFT code strained the relaxed crystal in PBE0. Its stresses are corrected for a coarse k-mesh by runs of r²SCAN."], "structure": {"cell": {"a": 5.085, "c": 11.491}, "sites": [["Ga", "3a", 0.4559, 0, "1/3"], ["As", "3b", 0.4552, 0, "5/6"], ["O", "6c", 0.093, 0.6911, 0.2808], ["O", "6c", 0.1166, 0.7131, 0.792]], "relaxed_in": "PBE0", "starting_structure": "a measured one from the Crystallography Open Database"}, "values": {"bulk_modulus_in_GPa": 35, "shear_modulus_in_GPa": 24, "Young's_modulus_in_GPa": 59}, "notes_on_the_results": {"notes": ["Elastic constants in GPa (atoms relaxed under strains of about 1%, x along a and y in the plane of a and b): C₁₁ = 54.6, C₁₂ = 18.2, C₁₃ = 21.5, C₃₃ = 87.9, C₄₄ = 31.0, C₁₄ = 2.2.", "A polycrystal, by Hill's mean: bulk modulus 34.6 GPa, shear modulus 24.2 GPa, Young's modulus 58.8 GPa, Poisson's ratio 0.22.", "Held at the hybrid's lattice and not its own, and with its atoms relaxed, r²SCAN gives a bulk modulus of 32.8 GPa and a shear modulus of 23.1 GPa."]}, "run_times": {"this_calculation": ["r²SCAN relaxation in a fixed cell for the elastic constants, 5 runs (18 atoms, 72 k-points): from 9 s (5 steps) to 40 s (6 steps) on 16 vCPUs, summing to 1.9 min.", "PBE0 relaxation in a fixed cell for the elastic constants, 4 runs (18 atoms, 18 k-points, 3 steps): 14 to 43 s each on 16 vCPUs, summing to 97 s.", "r²SCAN single point for the elastic constants, 8 runs (18 atoms): from 10 s (18 k-points) to 24 s (72 k-points) on 4 vCPUs (Intel Xeon), summing to 2.2 min.", "Together these used 64 vCPU-minutes."]}}